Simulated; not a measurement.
{"formula": "B4O5F2", "space_group": "C2/m", "property": "phonon spectrum", "method": {"name": "harmonic phonons by finite displacements in r²SCAN+rVV10", "program": "Our DFT code for the forces and phonopy 4.13 for the interpolation, with our own scripts for the force constants and sums", "known_error": "In our tests of r²SCAN, 11 of 136 crystals with a measured structure had an imaginary mode, and in 7 crystals whose lowest mode was at 20i to 73i cm⁻¹, VASP's lay within 9 cm⁻¹ of it."}, "notes": ["The force constants are from frozen waves at 6 distinct wavevectors, on a superlattice that is at least 9 Å across.", "The LO–TO splitting is from Born charges and ε∞ found by perturbation theory in our DFT code with r²SCAN.", "The optical frequencies at Γ are without the shift of the longitudinal modes.", "The zone's boundary is listed only where a wave doubles the cell.", "The dispersion's lines are in the reciprocal axes of the conventional cell, and run from Γ up to the wave that doubles the primitive cell. A point with * is interpolated, which is least sure for the lowest branches, and can make a real mode imaginary. At ζ = 0 the longitudinal modes have their shift for that direction. On a superlattice under 10 Å across, a low mode with * can be off by half or more, as one was in our test of HfVGe.", "A negative frequency is an imaginary one.", "Wavevectors q are in the reciprocal axes of the conventional cell.", "The remaining notes are on the crystal's structure and ground state.", "The gap in r²SCAN+rVV10 is typically 20 to 30% too narrow, by our tests."], "caution": "Some of these results are doubtful; see the notes after them.", "values": {"has_imaginary_modes": true, "most_imaginary_frequency_cm-1": -57, "most_imaginary_at": "q = (1, 0, 1/2)", "highest_frequency_cm-1": 1617, "optical_frequencies_at_gamma_cm-1": [23, 105, 108, 136, 137, 158, 200, 222, 320, 391, 415, 469, 576, 595, 605, 630, 653, 690, 714, 843, 986, 1122, 1263, 1268, 1323, 1359, 1374, 1407, 1415, 1450], "highest_longitudinal_frequency_at_gamma_cm-1": 1617, "frequencies_at_zone_boundary_cm-1": {"q = (1, 0, 1/2)": [-57, 36, 65, 69, 104, 127, 132, 140, 163, 168, 226, 305, 397, 419, 470, 578, 602, 609, 630, 667, 676, 709, 851, 982, 1139, 1261, 1270, 1326, 1366, 1379, 1411, 1412, 1578], "q = (0, 0, 1/2)": [-16, 43, 63, 86, 108, 109, 109, 125, 145, 211, 219, 307, 397, 416, 472, 578, 599, 603, 624, 693, 703, 711, 854, 981, 1132, 1260, 1271, 1338, 1351, 1380, 1395, 1432, 1496], "q = (1, 0, 0)": [-15, 33, 53, 57, 96, 103, 129, 148, 165, 190, 226, 324, 385, 424, 461, 573, 606, 610, 613, 679, 684, 711, 845, 986, 1128, 1265, 1267, 1356, 1356, 1386, 1397, 1430, 1492], "q = (1/2, 1/2, 1/2)": [20, 32, 94, 99, 103, 149, 158, 159, 180, 288, 297, 366, 382, 537, 578, 579, 588, 662, 684, 686, 707, 709, 830, 835, 960, 1288, 1294, 1306, 1333, 1429, 1442, 1538, 1575], "q = (1/2, 1/2, 0)": [23, 53, 85, 91, 111, 126, 153, 171, 183, 276, 301, 363, 389, 541, 580, 581, 584, 664, 676, 687, 709, 715, 833, 833, 949, 1293, 1296, 1312, 1333, 1415, 1465, 1533, 1562]}, "dispersion_cm-1": {"(ζ, 0, 0)": {"ζ = 0": [0, 0, 0, 24, 105, 108, 137, 140, 158, 200, 222, 320, 391, 415, 469, 576, 595, 605, 631, 690, 695, 714, 844, 986, 1133, 1263, 1268, 1357, 1359, 1374, 1407, 1415, 1474], "ζ = 1/2*": [-39, -34, 38, 78, 101, 104, 114, 140, 158, 198, 224, 322, 387, 421, 468, 575, 604, 606, 623, 686, 690, 713, 843, 985, 1131, 1263, 1268, 1355, 1359, 1379, 1402, 1423, 1486], "ζ = 1": [-15, 33, 53, 57, 96, 103, 129, 148, 165, 190, 226, 324, 385, 424, 461, 573, 606, 610, 613, 679, 684, 711, 845, 986, 1128, 1265, 1267, 1356, 1356, 1386, 1397, 1430, 1492]}, "(0, ζ, 0)": {"ζ = 0": [0, 0, 0, 23, 105, 108, 136, 137, 158, 200, 222, 320, 391, 449, 469, 576, 595, 605, 630, 653, 690, 714, 843, 986, 1122, 1268, 1323, 1359, 1374, 1380, 1415, 1450, 1617], "ζ = 1/2*": [34, 52, 67, 93, 99, 136, 157, 178, 178, 277, 301, 364, 390, 541, 579, 580, 586, 664, 672, 687, 709, 715, 833, 833, 949, 1296, 1300, 1308, 1332, 1415, 1453, 1531, 1582], "ζ = 1": [-15, 33, 53, 57, 96, 103, 129, 148, 165, 190, 226, 324, 385, 424, 461, 573, 606, 610, 613, 679, 684, 711, 845, 986, 1128, 1265, 1267, 1356, 1356, 1386, 1397, 1430, 1492]}, "(0, 0, ζ)": {"ζ = 0": [0, 0, 0, 28, 105, 108, 137, 139, 158, 200, 222, 320, 391, 415, 469, 576, 595, 605, 630, 690, 703, 714, 854, 986, 1122, 1263, 1268, 1344, 1359, 1374, 1407, 1415, 1496], "ζ = 1/4*": [-11, 31, 42, 68, 97, 108, 128, 141, 143, 206, 221, 314, 394, 415, 471, 577, 597, 604, 627, 691, 704, 712, 854, 983, 1127, 1261, 1270, 1340, 1355, 1377, 1399, 1426, 1496], "ζ = 1/2": [-16, 43, 63, 86, 108, 109, 109, 125, 145, 211, 219, 307, 397, 416, 472, 578, 599, 603, 624, 693, 703, 711, 854, 981, 1132, 1260, 1271, 1338, 1351, 1380, 1395, 1432, 1496]}}, "density_of_states": {"bin_width_cm-1": 100, "percent_of_modes": [12, 15, 6, 5, 5, 7, 13, 3, 4, 3, 1, 1, 4, 10, 6, 4, 0], "percent_imaginary": 0.2}, "mean_frequency_cm-1": null, "zero_point_energy_meV_per_atom": null, "vibrational_entropy_J_per_K_mol_atoms": null, "isochoric_heat_capacity_J_per_K_mol_atoms": null}, "structure": {"cell": {"a": 10.336, "b": 4.72, "c": 6.924, "beta": 133.95}, "sites": [["B", "4i", 0.0323, 0, 0.8412], ["B", "4i", 0.4807, 0, 0.7446], ["O", "2a", 0, 0, 0], ["O", "8j", 0.0526, 0.2495, 0.7635], ["F", "4i", 0.3299, 0, 0.6958]], "relaxed_in": "r²SCAN+rVV10", "starting_structure": "a calculated one from the Alexandria database"}, "ground_state": {"method": "r²SCAN+rVV10", "program": "our DFT code", "energy_above_hull_meV_per_atom": 74, "magnetic_order": "none"}, "notes_on_the_results": {"notes": ["There are imaginary modes at 3 of the 6 wavevectors that were calculated. The lowest calculated mode is 57i cm⁻¹ at q = (1, 0, 1/2). It has 52% of its kinetic energy on O, 27% on B and 21% on F, and moves the atoms mostly along b. So the crystal would distort at 0 K, unless zero-point motion prevents it. Heat can make such a structure stable, which harmonic phonons can't show.", "The sums over the modes don't count as values, since they need every mode to be real. With every imaginary mode, which is 0.2% of all, taken as a real one of the same size, the sums over the zone give a mean frequency of 655 cm⁻¹, a zero-point energy of 121.9 meV per atom, and at 298 K an entropy of 16.3 and a heat capacity of 13.5 J/(K·mol of atoms). The lowest gap in the spectrum runs from 722 to 830 cm⁻¹."]}, "run_times": {"this_property": ["Our DFT code, r²SCAN+rVV10 single point, 23 runs (11 atoms, 128 k-points): 6 to 16 s each on 4 vCPUs (AMD EPYC), summing to 5.2 min.", "Our DFT code, r²SCAN+rVV10 single point, 69 runs (22 atoms, 64 k-points): 6 to 10 s each on 16 vCPUs (AMD EPYC), summing to 9.5 min.", "Our DFT code, r²SCAN DFPT permittivity and Born charges with their ground state (11 atoms, 75 k-points, further k-points of its own for the field's response): 10 s on 16 vCPUs (AMD EPYC).", "phonopy, phonon spectrum and thermal properties from given force constants (11 atoms): 8 s on 4 vCPUs (AMD EPYC).", "phonopy, phonon density of states from given force constants (11 atoms): 4 s on 4 vCPUs (AMD EPYC).", "phonopy, phonon dispersion from given force constants (11 atoms): 2 s on 4 vCPUs (AMD EPYC).", "Together these used 2.9 vCPU-hours."]}}